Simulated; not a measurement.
{"formula": "Li2Mg2Si4O11", "space_group": "P-1", "property": "spin–orbit splittings at the band edges", "method": {"name": "r²SCAN with spin–orbit coupling", "program": "dft", "known_error": "In our tests on 11 semiconductors with no atom heavier than tellurium, r²SCAN's split-off energies were typically 5% under the measured ones (in Carrier and Wei, arXiv:cond-mat/0403409), while its gaps are usually too narrow, and its spin splittings have had only one test against measurement (Sakano et al., arXiv:1205.3005)."}, "notes": ["The bands, and so the gap, were made self-consistent with spin–orbit coupling, with no atom moved.", "The crystal has an inversion, which with time reversal keeps every level twofold, so no band's spins are split.", "Coordinates of k are in the reciprocal axes of the conventional cell.", "The remaining notes are on the crystal's structure and ground state.", "The gap in r²SCAN is typically 20 to 30% too narrow, by our tests."], "structure": {"cell": {"a": 6.881, "b": 7.4, "c": 8.646, "alpha": 99.35, "beta": 101.11, "gamma": 104.73}, "sites": [["Li", "2i", 0.1077, 0.2912, 0.1949], ["Li", "2i", 0.3626, 0.749, 0.8452], ["Mg", "2i", 0.1304, 0.8814, 0.6011], ["Mg", "2i", 0.382, 0.1194, 0.3906], ["Si", "2i", 0.0202, 0.7243, 0.2251], ["Si", "2i", 0.2608, 0.1071, 0.9691], ["Si", "2i", 0.2676, 0.4754, 0.5934], ["Si", "2i", 0.4586, 0.7245, 0.2327], ["O", "2i", 0.0838, 0.9108, 0.3697], ["O", "2i", 0.1006, 0.2381, 0.9425], ["O", "2i", 0.1196, 0.4606, 0.7248], ["O", "2i", 0.1747, 0.3051, 0.4345], ["O", "2i", 0.1779, 0.9046, 0.8417], ["O", "2i", 0.2086, 0.6511, 0.181], ["O", "2i", 0.3188, 0.1149, 0.1569], ["O", "2i", 0.3164, 0.6954, 0.581], ["O", "2i", 0.4364, 0.0845, 0.627], ["O", "2i", 0.4757, 0.2408, 0.9342], ["O", "2i", 0.4806, 0.4537, 0.7043]], "relaxed_in": "r²SCAN", "starting_structure": "a calculated one from the Materials Project"}, "values": {"r²SCAN_gap_without_the_coupling_eV": 5.87, "r²SCAN_gap_with_the_coupling_eV": 5.87, "valence_top_at": "near k = (−0.5, 0.25, 0.5)", "conduction_bottom_at": "Γ", "valence_spin_splitting_meV": 0, "valence_spin_splitting_coefficient_α_eV_Å": 0, "conduction_spin_splitting_meV": 0, "conduction_spin_splitting_coefficient_α_eV_Å": 0}, "ground_state": {"method": "r²SCAN", "program": "dft", "energy_above_hull_meV_per_atom": 13, "magnetic_order": "none"}, "notes_on_the_results": {"notes": ["Without the coupling, neither edge is a threefold level that lies clear of the other bands, so no split-off energy is given."]}, "run_times": {"this_property": ["r²SCAN+SOC single point with band energies (38 atoms, 30 k-points, with a search for the band edges over many further k-points): 29 s on 16 vCPUs (AMD EPYC)."]}}